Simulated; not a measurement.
{"formula": "Na2Ag3Zn", "space_group": "R-3m", "property": "optical response and colour of a metal", "method": {"name": "r²SCAN", "program": "dft", "known_error": "In our tests on 21 metals, its reflectance near 633 nm missed the measured one by 4 percentage points in the median, but by 19 to 28 in copper, TiN and AuAl₂, and in an earlier test by 38 in VN."}, "notes": ["The spectrum is that of independent particles, without local fields or spin–orbit coupling. The free electrons' damping isn't calculated, but taken as 0.1 eV. The transitions between bands are smeared by 0.1 eV, and their lifetimes, which would smooth peaks and dips, are left out.", "A reflectance is a flat surface's at normal incidence, and the colour is that of its mirror reflection in daylight. They and ε are means over polarisations. The film is free-standing and has that mean ε, and the sunlight is AM1.5G. The sphere is far smaller than the wavelength, and a value for a range is a mean over photon energy.", "r²SCAN puts the filled d bands of Ag too high, so any transitions from them begin too low, in a true metal by some tenths of an eV.", "The lowest plasmon is taken as the first energy at which ε₁ rises through zero with an ε₂ under 2, or under 5 if that zero is sharp. The strongest peak of energy loss can lie far higher. Over 8 eV ε₁ often grazes zero, so the plasmon can be many eV wide, and another zero could have counted. Its energy hasn't been tested against measurement."], "caution": "The crystal's structure or ground state is in some doubt; see the notes after the results.", "structure": {"cell": {"a": 5.65, "c": 12.949}, "sites": [["Na", "6c", 0, 0, 0.3758], ["Ag", "9d", 0.5, 0, 0.5], ["Zn", "3a", 0, 0, 0]], "relaxed_in": "r²SCAN", "starting_structure": "a guess, made by putting other elements into another crystal's structure, and relaxing or resizing it with learned potentials"}, "values": {"unscreened_plasma_energy_of_free_electrons_eV": 4.74, "least_unscreened_plasma_energy_over_polarisations_eV": 4.55, "polarisation_of_plasmon_and_onset": "along c", "lowest_plasmon_eV": 8.0, "interband_onset_eV": null, "reflectance_percent": {"450 nm": 83, "550 nm": 84, "633 nm": 84, "650 nm": 84}, "permittivity_at_633_nm": {"ε1": -19, "ε2": 8.1}, "interband_ε2": {"0.5 eV": 120, "0.75 eV": 98, "1 eV": 50, "1.25 eV": 33, "1.5 eV": 21, "2 eV": 7.2, "3 eV": 2.0, "5 eV": 2.2}, "plasmonic_quality_−ε1/ε2_at_633_nm": 2.3, "colour_CIELAB": {"L*": 93, "a*": 0, "b*": 1, "C*": 1}, "sunlight_absorbed_by_an_opaque_piece_percent": 18, "daylight_through_a_10_nm_film_percent": 40, "width_of_hyperbolic_range_eV": 0.0, "absorption_of_a_small_sphere_in_water_um2_per_um3": {"400 to 700 nm": 27, "700 to 1350 nm": 2.3}, "mean_interband_ε2_from_800_to_2500_nm": 63}, "ground_state": {"method": "r²SCAN", "program": "dft", "energy_above_hull_meV_per_atom": 0, "magnetic_order": "none"}, "notes_on_the_results": {"notes": ["The free electrons' plasma energy is 4.74 eV (4.6 across c and 5.1 along c). The plasmon is given for light polarised along c, where the crystal conducts best. That polarisation's ε₁ first rises through zero at 0.45 eV, but with an ε₂ of 102 that is too damped to count as a plasmon. The lowest zero that is sharp, or has little loss, is the plasmon at 8.00 eV. By axis, the lowest plasmons are: 7.29 eV (a zero at 0.39 eV is too damped) across c and none under 8 eV (a zero at 0.45 eV is too damped) along c.", "Up to 8 eV, the mean ε₂ of the transitions between bands has local peaks of 128 at 0.6 eV, 2.7 at 3.4 eV and 2.6 at 4.6 eV. For light polarised along c, the ε₂ of the transitions between bands is already over 1 at 0.3 eV, the lowest energy that is looked at, so no onset is given. A clear window, in which it stays under 1 just above the plasmon, is looked for only where the plasmon lies under 5 eV.", "At 633 nm, depending on the polarisation, it reflects 83% across c and 86% along c, a contrast of 3 points.", "Between 0.5 and 5 eV, a small sphere of it in water absorbs with its most prominent peak at 3.70 eV, where its cross-section for each volume is 163 μm² per μm³ and ε is −2.9 + 1.5i for the polarisation that absorbs most. The sphere's plasmon needs ε₁ near −3.5 and a small ε₂.", "From 7.30 eV to 8 eV, the highest that is looked at, ε₁ is negative for one polarisation and positive for another, and that is the widest of several such stretches. But to count as hyperbolic it has to be larger in size than ε₂ in both, and no such range is 0.05 eV wide. Within that stretch it comes nearest at 7.71 eV, where ε is 0.10 + 1.2i across c and −0.10 + 1.2i along c.", "The remaining notes are on the crystal's structure and ground state.", "Learned potentials relaxed some other structures of this formula and put them higher, and DFT didn't calculate them, so one may still be lower."]}, "run_times": {"this_property": ["r²SCAN single point with independent-particle optics (6 atoms, 8×8×8 k-mesh, 79 bands, k·p interpolation between the k-points): 57 s on 4 vCPUs (Intel Xeon)."]}}